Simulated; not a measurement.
{"property": "core-level binding energies and their shifts (XPS)", "surface": "amorphous HfO₂ with 6.7 OH per nm²", "species": "InCl3 (indium trichloride), adsorbed whole. 1 of its Cl is bonded to 1 Hf of the surface; its In is bonded to 2 O of the surface. It accepts 2 hydrogen bonds.", "structure_from": "r²SCAN+rVV10 in our DFT code relaxed it, after a search with a learned potential. It's the lowest structure found in which the adsorbate stays whole, and its reactions, which may lead lower, weren't searched for. In that functional it lies at -2.44 eV from the clean slab and the free adsorbate.", "series": ["Core levels after adsorption of the compounds MCl3 on amorphous HfO₂ with 6.7 OH per nm², changing the central atom M", "Core levels after adsorption of InCl3 on hydroxylated amorphous oxides, changing the oxide"], "slab": "The slab was cut from a glass that the learned potential PET-MAD-S 1.6 quenched from the melt, and that r²SCAN+rVV10 relaxed to zero stress. Its lower part is held, and carries three split water molecules. That potential placed the water, and annealed the slab, and r²SCAN+rVV10 then chose among several forms. Here its cell has 63 O, 28 Hf, 14 H, In and 3 Cl in all, on 1.19 nm², which makes 0.84 of the added species per nm². This is one patch of 1.2 nm² of one glass, whose sites differ from each other and from other patches'.", "definition": "A binding energy is the energy that takes one electron out of that atom's core shell, with the other electrons relaxed and the nuclei held, as in the main line of an X-ray photoelectron spectrum (XPS). It counts from the clean face's vacuum level, with the substrate's own lines held where they are on the clean face, as spectra are aligned in practice. A measured spectrum counts from the sample's Fermi level, and so lies several eV lower, so it's the distances between the lines here, the substrate's included, that compare with one. A shift is this line less the other, so that a positive one is a higher binding energy. Its initial-state part is the change in the depth of the shell's Kohn–Sham level without a hole, and its final-state part is the rest, which is negative where the hole is better screened. Satellites, multiplets and vibrations are left out.", "method": "Plane-wave PAW DFT in VASP 6.6.1, in r²SCAN, HSE06 and PBEsol, all on that one structure, with a cutoff of 450 eV, real-space projectors, Gaussian smearing of 0.05 eV, the Γ point, and the Coulomb kernel cut off across the vacuum. The PAW files are O, Hf_sv_GW, H, In_d and Cl_GW. Each energy is the difference of two self-consistent total energies, with and without the hole (ΔSCF). The hole is spherical and has no spin, and the rest of the core is frozen. The runs have no spin. The electron leaves the slab. Our own classical correction turns the thin slab, with a hole in every cell, into a thick solid with one hole. It treats the hole as a charge in a layered dielectric (after Komsa and Pasquarello, Phys. Rev. Lett. 110, 095505, 2013), whose permittivity is the slab's own answer to a field in r²SCAN. With a hole the bands' fillings are held, with few or no empty bands, so VASP's warnings of too few bands and of their order are expected. The energy is minimised until a step gains under 3 meV, or for at most 16 steps (twice, if those still gain over 30), in PBEsol from the ground state's orbitals, and then in each other functional from the last one's. That aims at the state which grows out of the ground state, though where the hole pulls an empty level down, electrons can drift into it. Charges are Bader's, from critic2, and count the hole's own. They're only a rough guide to a shift, since a hole makes its atom's basin swell, and the border between two atoms of one element moves easily. So a species' gain of Bader electrons overstates what the hole draws from the slab, most of all where its atom is bonded to the surface. A bond here is a distance within about 0.4 Å of the sum of two covalent radii.", "scale": "The calculation gives only differences, so each functional is made to match one measured line of each element, which no shift depends on: In 3d5/2 at 443.9 eV from the Fermi level in indium (as given by the X-Ray Data Booklet), with HSE06 made to match r²SCAN on InMe3 gas instead; Cl 2p3/2 at 207.39 eV in HCl gas (as given by Beach, 1985); Hf 4f7/2 at 14.2 eV from the Fermi level in hafnium (as given by the X-Ray Data Booklet), with HSE06 made to match r²SCAN on HfCl4 gas instead; O 1s at 539.9 eV in H2O gas (as given by Ozaki et al., 2016). ", "known_errors": "Our lab check was on OH, water and small molecules on oxides, half of them on TiO₂. r²SCAN missed 14 measured shifts between two lines of one element in one sample by 0.30 eV on average, or 11% of their mean size (HSE06 by 0.31 eV and PBEsol by 0.29 eV), and by 1.1 at most, and had the right sign in 14 of the 14 of 0.2 eV or more. It missed 4 distances between lines of unlike elements by 0.34 eV on average, or 0.16% (HSE06 by 0.26 eV and PBEsol by 0.53 eV), and by 0.5 at most. That met our own marks. It had no case like this one, with such a species on this sort of substrate, so these values' errors may be larger. A transition metal's own line in a compound is less sure: r²SCAN missed 6 measured shifts of Ti, Cr, Fe and Co between gases by 0.45 eV on average, or 18% (HSE06 by 0.30 eV). The scale of In and Hf is set in a metallic crystal, and carries over to other materials less well. On such scales r²SCAN's binding energies of gases were off from measurements by -0.1 to +0.1 eV for Sn, -1.2 to -0.3 eV for Ti, -1.1 to -0.3 eV for Cr, +0.3 to +0.4 eV for Fe and +0.2 to +0.9 eV for Co (at most 0.3%), and no other element was tested. A distance between such a line and another element's has that error too, and shifts between like compounds should be surer. On the molecules by which we chose the PAW files, r²SCAN's shifts differed on average from those of all-electron PySCF, whose whole core relaxes, by 0.04 eV for In (2%; 3 molecules; 0.08 eV in the final-state part alone), 0.09 eV for Cl (3%; 7 molecules; 0.03 eV in the final-state part alone), 0.04 eV for Hf (2%; 3 molecules; 0.25 eV in the final-state part alone) and 0.03 eV for O (2%; 8 molecules; 0.05 eV in the final-state part alone). In tests on a few insulators and semiconductors, a line moved by 0.03 eV on average and 0.16 at most with the holes twice as far apart, at the same coverage (21 holes, in PBEsol); by 0.03 eV on average and 0.10 at most with a thicker slab (9 holes, in PBEsol); by 0.01 eV on average and 0.08 at most with a finer k-mesh (15 holes, in PBEsol); by 0.03 eV on average and 0.13 at most with a cutoff of 600 eV and exact projectors (9 holes, in r²SCAN). Between our thin slabs of one compound, the distance of the substrate's own lines from each other varies by up to about 0.4 eV (0.7 in SrTiO₃). No shift of a surface species from a free molecule was checked against measurements, and such a one also has the error of the face's vacuum level. The lines are for this coverage, and include the field of the species in the other cells. In three PBEsol tests outside metals, a quarter of the coverage moved a line by 0.14 to 0.37 eV, or 14 to 27% of the species' change to the vacuum level. A line also depends on its structure: bonds 0.02 Å shorter moved one molecule's Hf 4f by 0.22 eV.", "substrate": {"about": "Its own lines are of a hole on one atom near the clean slab's middle, which is only 6 Å under its outermost atoms, moved by their initial-state shifts to the mean of that element's atoms there.", "binding_energy_eV": {"Hf 4f7/2": {"r²SCAN": 20.53, "HSE06": 20.5, "PBEsol": 20.19}, "O 1s": {"r²SCAN": 534.35, "HSE06": 534.35, "PBEsol": 534.51}}, "standard_deviation_of_those_atoms'_levels_in_r²SCAN_eV": {"Hf": 0.2, "O": 0.3}, "electronic_permittivity_in_the_slab's_middle_in_r²SCAN": 4.4, "change_of_the_vacuum_level_from_the_clean_face's_in_r²SCAN_eV": 0.93}, "lines": [{"line": "In 3d5/2", "atom": "In1", "which_is": "In in InCl3, bonded to 3 Cl, and to 2 O of the surface", "atoms_like_it_with_itself": 1, "bond_lengths_ang": {"Cl": [2.4, 2.43, 2.58], "surface O": [2.11, 2.17]}, "height_over_the_clean_face's_outermost_heavy_atom_ang": -0.1, "binding_energy_eV": {"r²SCAN": 450.15, "HSE06": 450.22, "PBEsol": 449.97}, "shifts": [{"from": "free InCl3's In bonded to 3 Cl", "eV": {"r²SCAN": -3.14, "HSE06": -3.12, "PBEsol": -3.19}, "initial-state_part_in_r²SCAN_eV": -1.99, "final-state_part_in_r²SCAN_eV": -1.15}], "in_r²SCAN": {"bader_charge_without_and_with_the_hole_e": [1.79, 2.19], "species'_gain_of_bader_electrons_with_the_hole": 0.26, "correction_for_the_hole's_images_already_included_eV": 2.86}}, {"line": "Cl 2p3/2", "atom": "Cl2", "which_is": "Cl in InCl3, bonded to In, and to Hf of the surface", "atoms_like_it_with_itself": 1, "bond_lengths_ang": {"In": [2.58], "surface Hf": [2.67]}, "height_over_the_clean_face's_outermost_heavy_atom_ang": -0.5, "binding_energy_eV": {"r²SCAN": 203.27, "HSE06": 203.29, "PBEsol": 203.27}, "shifts": [{"from": "free InCl3's Cl bonded to In", "eV": {"r²SCAN": -2.65, "HSE06": -2.63, "PBEsol": -2.69}, "initial-state_part_in_r²SCAN_eV": -1.47, "final-state_part_in_r²SCAN_eV": -1.18}], "in_r²SCAN": {"bader_charge_without_and_with_the_hole_e": [-0.67, 0.04], "species'_gain_of_bader_electrons_with_the_hole": 0.2, "correction_for_the_hole's_images_already_included_eV": 2.78}}, {"line": "Cl 2p3/2", "atom": "Cl3", "which_is": "Cl in InCl3, bonded to In", "atoms_like_it_with_itself": 2, "bond_lengths_ang": {"In": [2.4]}, "hydrogen_bonds": ["accepted from O, 2.10 Å from the H"], "height_over_the_clean_face's_outermost_heavy_atom_ang": 0.9, "binding_energy_eV": {"r²SCAN": 203.18, "HSE06": 203.2, "PBEsol": 203.21}, "shifts": [{"from": "free InCl3's Cl bonded to In", "eV": {"r²SCAN": -2.74, "HSE06": -2.72, "PBEsol": -2.75}, "initial-state_part_in_r²SCAN_eV": -1.69, "final-state_part_in_r²SCAN_eV": -1.05}], "in_r²SCAN": {"bader_charge_without_and_with_the_hole_e": [-0.61, 0.08], "species'_gain_of_bader_electrons_with_the_hole": 0.17, "range_of_the_like_atoms'_initial-state_shifts_from_this_one_eV": [0.0, 0.1], "correction_for_the_hole's_images_already_included_eV": 2.98}}, {"line": "Hf 4f7/2", "atom": "Hf4", "which_is": "surface Hf bonded to 6 O, and to Cl of the species", "atoms_like_it_with_itself": 1, "bond_lengths_ang": {"O": [2.03, 2.06, 2.13, 2.21, 2.21, 2.23], "species Cl": [2.67]}, "height_over_the_clean_face's_outermost_heavy_atom_ang": -3.1, "binding_energy_eV": {"r²SCAN": 21.18, "HSE06": 21.18, "PBEsol": 20.78}, "shifts": [{"from": "the substrate's own line", "eV": {"r²SCAN": 0.65, "HSE06": 0.68, "PBEsol": 0.59}, "initial-state_part_in_r²SCAN_eV": 0.61, "final-state_part_in_r²SCAN_eV": 0.04}], "in_r²SCAN": {"bader_charge_without_and_with_the_hole_e": [2.66, 2.79], "correction_for_the_hole's_images_already_included_eV": 2.48}}, {"line": "O 1s", "atom": "O5", "which_is": "surface O bonded to H and Hf, and to In of the species", "atoms_like_it_with_itself": 2, "bond_lengths_ang": {"H": [0.97], "Hf": [2.21], "species In": [2.11]}, "height_over_the_clean_face's_outermost_heavy_atom_ang": -2.1, "binding_energy_eV": {"r²SCAN": 536.2, "HSE06": 536.2, "PBEsol": 536.14}, "shifts": [{"from": "the substrate's own line", "eV": {"r²SCAN": 1.85, "HSE06": 1.85, "PBEsol": 1.63}, "initial-state_part_in_r²SCAN_eV": 0.97, "final-state_part_in_r²SCAN_eV": 0.88}], "in_r²SCAN": {"bader_charge_without_and_with_the_hole_e": [-1.31, -0.81], "range_of_the_like_atoms'_initial-state_shifts_from_this_one_eV": [0.0, 0.22], "correction_for_the_hole's_images_already_included_eV": 2.63}}], "agreement_of_the_functionals": {"shifts_whose_sign_they_agree_on": 5, "shifts_whose_sign_they_disagree_on": 0, "their_mean_span": "0.09 eV, or 4% of the shifts' mean size"}, "clean_face's_top_atoms'_binding_energies_in_r²SCAN_eV": ["O bonded to H and 2 Hf, 2.6 Å deep: 535.39", "O bonded to H and 2 Hf, 1.3 Å deep: 536.52", "Hf bonded to 6 O, 3.3 Å deep: 20.79", "O bonded to H and Hf, 1.5 Å deep: 535.20", "Hf bonded to 7 O, 3.3 Å deep: 20.74", "O bonded to 3 Hf, 3.4 Å deep: 534.43", "O bonded to 4 Hf, 3.5 Å deep: 533.94", "O bonded to 4 Hf, 3.2 Å deep: 534.44"], "structure": {"about": "In Å, with z along the outward normal. The atoms with lines are numbered, and the rest of the species and the slab's nearest atoms follow.", "cell_ang": [[11.045, 0.0, 0.0], [-0.301, 10.819, 0.0], [0.0, 0.0, 24.0]], "atoms": ["In1 0.00 0.00 0.00", "Cl2 2.23 -1.23 -0.40", "Cl3 1.25 1.79 1.00", "Hf4 1.77 -0.97 -3.02", "O5 0.20 0.27 -2.08", "Cl -2.12 0.81 0.85", "H -0.60 0.42 -2.60", "O 1.13 -0.77 -4.94", "O 3.82 -0.80 -2.89", "H -2.74 -0.69 -0.45", "H 0.81 2.83 -0.78", "O 0.22 -2.37 -2.58", "O -0.64 -2.07 0.08", "O 2.61 -2.92 -3.63", "O 2.32 1.13 -3.55", "H 0.14 -2.79 -3.51", "H 0.20 -2.51 0.28", "H -2.79 2.70 -0.88", "O -2.71 -1.21 -1.27", "O 0.72 3.38 -1.58", "Hf 4.57 -2.49 -3.86", "Hf 1.75 1.06 -5.66", "O -2.45 2.99 -1.73", "O 0.13 -3.38 -4.83", "Hf 4.51 0.97 -3.68", "O -2.57 0.48 -4.15"]}, "run_times": ["the ground state of a slab in VASP, in PBEsol and then r²SCAN and then HSE06, with its answer to a field (109 atoms): 1,810 s on 16 vCPUs (AMD EPYC).", "a core hole of a slab in VASP, in PBEsol and then r²SCAN and then HSE06, 5 runs (109 atoms): 1,341 to 1,705 s each on 16 vCPUs (AMD EPYC)."]}